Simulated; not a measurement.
{"formula": "Sc2Co5B4", "space_group": "Fmmm", "property": "plasma frequency and Fermi velocity", "method": {"name": "r²SCAN", "program": "The DFT code and BoltzTraP2 26.3.1", "known_error": "In our tests on 28 metals, its plasma frequencies missed the measured ones by 13% in the median and were mostly too high, most of all in the magnets Fe and FeSn, at 1.7 and 2.6 times the measured."}, "notes": ["BoltzTraP2 interpolated the bands from 313 irreducible k-points. The sums over the Fermi surface are at 300 K, without spin–orbit coupling. The plasma frequency is Drude's, unscreened. All electrons are taken to have one mean free path λ, which isn't calculated. Correlations that make electrons heavier are left out.", "The remaining notes are on the crystal's structure and ground state.", "r²SCAN puts the magnetic metals Cr, Fe and Co too low in energy beside many of their compounds, so one that has been made can seem unstable, most of all where that element is among its competing phases."], "structure": {"cell": {"a": 4.907, "b": 8.78, "c": 10.549}, "sites": [["Sc", "8i", 0, 0, 0.3598], ["Co", "4a", 0, 0, 0], ["Co", "8e", 0.25, 0.25, 0], ["Co", "8f", 0.25, 0.25, 0.25], ["B", "16m", 0, 0.1499, 0.135]], "relaxed_in": "r²SCAN", "starting_structure": "a calculated one from the Alexandria database"}, "values": {"plasma_frequency_eV": 2.95, "rms_fermi_velocity_1e5_m_per_s": 3.06, "resistivity_times_mean_free_path_1e-16_ohm_m2": 18.8, "lowest_plasma_frequency_eV": 2.46, "highest_plasma_frequency_eV": 3.28, "resistivity_times_mean_free_path_along_best_axis_1e-16_ohm_m2": 14.6, "resistivity_times_mean_free_path_along_worst_axis_1e-16_ohm_m2": 24.7}, "ground_state": {"method": "r²SCAN", "program": "dft", "energy_above_hull_meV_per_atom": 32, "magnetic_order": "none"}, "notes_on_the_results": {"notes": ["The plasma frequency is 3.28 eV along b, 3.03 along c and 2.46 along a, with a root mean square of 2.95. On their own k-mesh, these sums have 0.37 states per eV and atom at the Fermi level.", "The resistivity times λ is 14.6 × 10⁻¹⁶ Ω m² along b, 19.6 along c and 24.7 along a, with a harmonic mean of 18.8."]}, "run_times": {"this_property": ["r²SCAN single point with band energies, 3 runs (11 atoms, 8×8×8 k-mesh): from 8 s (bands at 120 k-points) to 15 s (bands at 320 k-points) on 16 vCPUs (AMD EPYC), summing to 33 s.", "BoltzTraP2, band interpolation and Boltzmann transport, 2 runs (11 atoms, 7 bands): 4 s (120 irreducible k-points) and 7 s (313 irreducible k-points) on 4 vCPUs (AMD EPYC).", "Together these used 9.5 vCPU-minutes."]}}